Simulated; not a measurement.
{"formula": "MnPt3Se8", "space_group": "R-3m", "property": "lattice thermal conductivity", "of": {"temperature_K": 600}, "method": {"name": "the phonons' Boltzmann equation with three-phonon, four-phonon and isotope scattering but none by spins, and wave-like tunnelling between branches, on forces from r²SCAN+rVV10", "program": "The DFT code, phono3py 4.13 and FourPhonon 1.3, with our own scripts for the force constants", "known_error": "In our test of r²SCAN+rVV10 near 300 K on 14 crystals of layers or chains, and none of molecules, it was typically a factor of 1.4 from the measured value, and mostly too high. None of those was a metal or a magnet, or held hydrogen."}, "notes": ["The conductivity is a mean over directions, for the perfect lattice as it is at 0 K, whether or not that survives to this temperature.", "The force constants were fitted to the forces in 46 randomly displaced supercells, without the long-range forces of Born charges, for which the crystal's gap in r²SCAN+rVV10 is too narrow.", "Across weak bonds the value is the least sure: in three layered crystals, other random supercells moved it by 11 to 24%, and the ratio of the best direction to the worst by up to 37%.", "The strongest bonds set the cubic forces' share, which says little of a loosely held atom.", "The carriers' medians are weighted by the heat that each mode carries, and that of the free path needn't be the product of the other two. These medians follow whichever modes still carry the heat, so more scattering can raise them.", "The carriers' speed along a direction is only its part that way, and the figures that name no direction are of the mean.", "Branches are counted from the lowest at each wavevector.", "The phonons' mesh has 729 wavevectors, and a listed mode's share of the heat is that of all its equivalent wavevectors together. The modes nearest Γ also stand for the longer waves that the mesh misses, so their shares, and those of the lowest frequencies, depend on the mesh.", "Tunnelling between branches is in the conductivity, and is left out of the shares of the heat and of the medians.", "The grains' walls are taken to scatter every phonon. The values by axis within one grain include tunnelling.", "The crystal is taken as perfectly ordered, and any mixing of its elements on one kind of site, as in a solid solution, would usually lower the conductivity, and greatly if their masses differ widely.", "An element's sites are numbered in the order in which the structure lists them.", "The heat capacity and the diffusivity too are the vibrations' alone.", "Wavevectors q are in the reciprocal axes of the conventional cell.", "The values leave out spin–orbit coupling.", "The remaining notes are on the crystal's structure and ground state.", "r²SCAN+rVV10 can choose the wrong magnetic order, or give one to a crystal that really has none."], "caution": "The crystal's structure or ground state is in some doubt; see the notes after the results.", "structure": {"cell": {"a": 7.307, "c": 17.502}, "sites": [["Mn", "3a", 0, 0, 0], ["Pt", "9e", 0.5, 0, 0], ["Se", "6c", 0, 0, 0.2569], ["Se", "18h", 0.1659, 0.8341, 0.0774]], "relaxed_in": "r²SCAN+rVV10", "starting_structure": "a calculated one from the Alexandria database"}, "values": {"conductivity_W_per_m_K": 11, "conductivity_by_axis_W_per_m_K": {"a": 16, "b": 16, "c": 1.1}, "isotopically_pure_conductivity_W_per_m_K": 11, "conductivity_in_100_nm_grains_W_per_m_K": 6.3, "conductivity_by_axis_within_one_100_nm_grain_W_per_m_K": {"a": 9.2, "b": 9.2, "c": 0.61}, "frequency_below_which_heat_is_carried_in_100_nm_grains_cm-1": {"50%": 57, "90%": 101}, "percent_of_heat_by_the_lowest_three_branches_in_100_nm_grains": 61, "lattice_thermal_diffusivity_mm2_per_s": 6.2, "isochoric_heat_capacity_MJ_per_m3_K": 1.82, "heat_carriers": {"median_free_path_nm": 71, "median_speed_km_per_s": 2.2, "median_lifetime_ps": 22, "percent_of_heat_capacity_that_carries_half_the_heat": 2.7}, "heat_carriers_along_the_best_direction": {"median_speed_km_per_s": 1.9, "median_lifetime_ps": 22, "percent_of_heat_capacity_that_carries_half_the_heat": 1.6}, "heat_carriers_along_the_worst_direction": {"median_speed_km_per_s": 0.98, "median_lifetime_ps": 42, "percent_of_heat_capacity_that_carries_half_the_heat": 0.26}, "frequency_below_which_heat_is_carried_cm-1": {"50%": 47, "90%": 85}, "percent_of_heat_by_frequency_cm-1": {"0 to 20": 7, "20 to 40": 32, "40 to 60": 31, "60 to 80": 20, "80 to 100": 5, "100 to 120": 3, "over 120": 3}, "percent_of_heat_by_branch": {"1": 14, "2": 25, "3": 34, "4": 9, "5": 5, "6": 3, "7 to 36": 11}, "modes_that_carry_the_most_heat": [{"branch": 3, "at": "q = (1/9, 0, 0)", "equivalent_wavevectors": 6, "frequency_cm-1": 23, "speed_km_per_s": 4.0, "lifetime_ps": 140, "percent_of_heat": 4.3}, {"branch": 3, "at": "q = (1/9, 0, 1/3)", "equivalent_wavevectors": 6, "frequency_cm-1": 25, "speed_km_per_s": 3.8, "lifetime_ps": 98, "percent_of_heat": 2.6}, {"branch": 3, "at": "q = (0, 1/9, 1/3)", "equivalent_wavevectors": 6, "frequency_cm-1": 24, "speed_km_per_s": 3.7, "lifetime_ps": 90, "percent_of_heat": 2.5}, {"branch": 3, "at": "q = (1/9, 1/9, 1/3)", "equivalent_wavevectors": 12, "frequency_cm-1": 40, "speed_km_per_s": 3.7, "lifetime_ps": 51, "percent_of_heat": 2.2}, {"branch": 2, "at": "q = (1/9, 1/9, 1/3)", "equivalent_wavevectors": 12, "frequency_cm-1": 25, "speed_km_per_s": 2.4, "lifetime_ps": 82, "percent_of_heat": 1.5}, {"branch": 3, "at": "q = (1/9, 1/9, 0)", "equivalent_wavevectors": 6, "frequency_cm-1": 40, "speed_km_per_s": 3.8, "lifetime_ps": 59, "percent_of_heat": 1.3}, {"branch": 3, "at": "q = (1/9, 1/9, 2/3)", "equivalent_wavevectors": 12, "frequency_cm-1": 42, "speed_km_per_s": 3.5, "lifetime_ps": 36, "percent_of_heat": 1.3}, {"branch": 2, "at": "q = (1/9, 0, 0)", "equivalent_wavevectors": 6, "frequency_cm-1": 14, "speed_km_per_s": 2.3, "lifetime_ps": 100, "percent_of_heat": 1.1}], "heat_capacity_weighted_anharmonic_linewidth_percent_of_frequency": 0.96, "cubic_forces_at_classical_thermal_displacements_percent_of_harmonic": 22, "four_phonon_percent_of_heat_carrying_phonons_scattering": 10, "tunnelling_percent_of_conductivity": 1}, "ground_state": {"method": "r²SCAN+rVV10", "program": "dft", "energy_above_hull_meV_per_atom": 28, "magnetic_order": "antiferromagnetic"}, "notes_on_the_results": {"notes": ["The forces are those of the antiferromagnetic state that was calculated, at 0 K. Its spins then have less symmetry than the crystal, so the fit averages the force constants over their domains, and misses the harmonic forces by 1.4%. Heat that the spins carry is left out, and so is their scattering of phonons. That scattering would lower the lattice's part, above all where the spins are disordered. In our test at 300 K, MnF₂, MnO and MnTe, and NiO and Fe₂O₃ with a U, came out at 0.7 to 1.4 times their measured conductivities, but Cr₂O₃ at 3.4 times.", "The conductivity would be 14% higher without four-phonon scattering, and 15% lower in the relaxation-time approximation.", "Our own correction for the longest sound waves, which phono3py's mesh samples poorly, gives 6% of the conductivity.", "By the fitted force constants, the lowest optical mode at Γ is 72 cm⁻¹, moving the atoms mostly perpendicular to c, with 54% of its kinetic energy on Pt and 46% on Se (46% on Se2); and the lowest mode of the waves that double the cell, at q = (0, 0, 3/2), is 18 cm⁻¹, moving the atoms mostly perpendicular to c, with 49% of its kinetic energy on Se (37% on Se2 and 13% on Se1) and 47% on Pt. Under 40 cm⁻¹ the fit can be off by tens of cm⁻¹, and can hide a weak instability. A mode can be low because its atoms are heavy, so these shares needn't show which atom is held most loosely.", "A separate calculation of its harmonic spectrum, by frozen waves, found no imaginary mode at its own wavevectors.", "The remaining notes are on the crystal's structure and ground state.", "Calculated moments can open a gap as narrow as this crystal's in one that is really a metal, as r²SCAN's do in TaSe₂, though a real gap may also be wider."]}, "run_times": {"this_property": ["Drawing of randomly displaced supercells: 2 s on 4 vCPUs (AMD EPYC).", "r²SCAN+rVV10 single point, 50 runs (spin-polarised): from 69 s (72 atoms, 16 k-points) to 6.9 min (120 atoms, 20 k-points) on 16 vCPUs (AMD EPYC), summing to 2.7 h.", "phono3py and FourPhonon, phonon Boltzmann transport with three-phonon scattering and randomly sampled four-phonon processes, after a fit of force constants to given forces (12 atoms, 729 three-phonon q-points): 3.5 min on 16 vCPUs (AMD EPYC).", "Together these used 45 vCPU-hours."]}}